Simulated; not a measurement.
{"formula": "CdBeS2", "space_group": "Pna2_1", "property": "point defect", "of": {"defect": "Cd vacancy"}, "method": {"name": "HSE06 supercell at one k-point, with the atoms held where r²SCAN left them after a search in PBEsol, and corrected for its size", "program": "VASP 6.6.1, with our DFT code for the band gap and the permittivities, and pydefect 0.10.1 for the correction", "known_error": "This sort of defect wasn't checked systematically, but donors' levels deeper than 0.1 eV were 0.3 eV from measured ones on average, and anion vacancies' 0.5 eV; it binds localised holes less deeply than our study in r²SCAN, by up to 2 eV in the widest gaps."}, "notes": ["Charges from +4 to −2 were calculated, in a supercell of 64 atoms whose images lie 11.8 Å apart. There, at one mean-value k-point, away from Γ, VASP relaxed 49 defect structures with PBEsol, and then, with r²SCAN, the best at each charge that the defect held. A relaxation stops, often at its first step in the second functional, once it is predicted to gain under 4 meV more in the first or 8 meV in the second, and that gain is counted. One that runs out of steps may have up to 50 meV left. The size correction (after Kumagai and Oba) uses a static permittivity of 8.5 to 9.1 by axis.", "VASP then ran HSE06 on six of the defect's structures and on the perfect cell, with the atoms held. Those are the states that were stable in r²SCAN or might become so, and the hybrid hasn't tested any other charge. The valence-band top is the perfect cell's highest level, moved by r²SCAN's step from its k-point to the true top, and the gap of 3.6 eV is HSE06's by our DFT code.", "At a charge of 0 or above, the vacancy's holes can bond the anions around it in many ways. So further starting structures brought those anions together, or moved one towards the empty site. The most promising new structures, if any, were also relaxed in r²SCAN, and count where it finds them clearly lower. A still lower one isn't ruled out.", "Only the nearest neighbours are listed, so longer bonds may be left out.", "The remaining notes are on the crystal's structure and ground state.", "The gap in r²SCAN is typically 20 to 30% too narrow, by our tests."], "caution": "Some of these results are doubtful; see the notes after them.", "structure": {"cell": {"a": 6.443, "b": 7.657, "c": 6.196}, "sites": [["Cd", "4a", 0.0892, 0.1223, 0], ["Be", "4a", 0.0707, 0.6257, 0.0008], ["S", "4a", 0.0502, 0.596, 0.6592], ["S", "4a", 0.1111, 0.1543, 0.5927]], "relaxed_in": "r²SCAN", "starting_structure": "a calculated one from the Alexandria database"}, "values": {"host_band_gap_eV": 3.6, "stable_charges": [2, 0, -2], "transition_levels": [{"charges": "+2/0", "above_valence_band_eV": 0.89, "below_conduction_band_eV": 2.7}, {"charges": "0/-2", "above_valence_band_eV": 1.13, "below_conduction_band_eV": 2.46}]}, "ground_state": {"method": "r²SCAN", "program": "our DFT code", "energy_above_hull_meV_per_atom": 31, "magnetic_order": "none"}, "notes_on_the_results": {"notes": ["As the Fermi level rises through the gap, the defect's charge goes from +2 to 0, then −2. (+2/0) lies 0.89 eV above the valence-band top and 2.70 eV below the conduction-band bottom. It takes more than one electron at once (negative U), and there the charge +1 lies 0.11 eV higher. (0/−2) lies 1.13 eV above the valence-band top and 2.46 eV below the conduction-band bottom. It takes more than one electron at once (negative U), and there the charge −1 lies 0.12 eV higher.", "Counting from the valence-band top, the study from r²SCAN's energies, in the same gap, has (+2/−1) unsettled at 0.83 eV; (−1/−2) at 1.38 eV. That study's energy at a charge of −1 isn't plain r²SCAN's, whose self-interaction tends to spread a carrier. The trapped hole's energy is taken from its orbital, as calculated in the same structure without that carrier.", "At a charge of −2, its 4 nearest S (at first 2.54 Å away) move about 0.1 Å inwards. At a charge of 0, one S atom nearby moves 1.4 Å towards the site, and then has 1 S at 2.13 Å, 1 Be at 2.28 Å and 1 Cd at 2.58 Å. At a charge of +2, one S atom nearby moves 2.3 Å, into the empty site, and then has 2 S at 2.07 to 2.13 Å.", "With self-interaction taken out, the study in r²SCAN traps a hole 1.38 eV from the valence-band top, at a charge of −1. Methods can differ by half an eV or more on such a carrier, even on one structure.", "HSE06 often makes so wide a gap too narrow, by a few tenths of an eV or, in the widest, by over 2 eV, so levels may lie further from one edge or both than is given, and one just inside the true gap may be missed."]}, "run_times": {"this_property": ["Our DFT code, r²SCAN single point (16 atoms, 36 k-points): 12 s on 4 vCPUs (AMD EPYC).", "Our DFT code, HSE06 single point (16 atoms, 3×3×3 k-mesh): 41 s on 16 vCPUs (AMD EPYC).", "Our DFT code, r²SCAN single point with band energies (16 atoms, 64 k-points, bands at 4 k-points): 17 s on 4 vCPUs (AMD EPYC).", "Our DFT code, r²SCAN DFPT Γ-point phonons, permittivity and Born charges with their ground state (16 atoms, 36 k-points, further k-points of its own for the field's response): 2.8 min on 4 vCPUs (Intel Xeon 6975P-C).", "pydefect, finite-size charge corrections, 57 runs: 1 to 4 s each on 4 vCPUs, summing to 2.2 min.", "Its runs, timed or not, include those on the perfect crystal, and the semilocal search for the defect's structures."]}}